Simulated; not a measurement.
{"material": "amorphous Si₅₅La₂₅Ti₂₀ oxide", "nominal_atomic_percent": {"La": 8.7, "O": 65.22, "Si": 19.13, "Ti": 6.96}, "how_its_cells_were_made": "The learned potential PET-MAD-S 1.6 cooled 6 melts of about 100 atoms (starting temperature 3600 to 4200 K) at 79 to 93 K/ps, with its pressure corrected to DFT's, to 45% of their starting temperature, and then to 300 K in a few ps. VASP, in r²SCAN+rVV10 without spin, then relaxed each glass's atoms and volume at 0 K. Springs kept the hot anions from pairing. So fast a quench leaves more disorder than a real glass has, and the composition may really crystallise or unmix.", "cell": "Number 1 of 6. One cell's values scatter about the glass's.", "atoms_in_the_cell": {"La": 8, "O": 64, "Si": 19, "Ti": 7}, "structure": {"method": "A learned potential's quench, last relaxed in r²SCAN+rVV10 by our DFT code.", "cubic_cell_side_angstrom": 11.069, "positions_angstrom": {"La": [[9.05, 7.66, 4.36], [9.9, 2.42, 7.68], [10.6, 6.02, 8.61], [6.96, 5.17, 8.3], [1.37, 5.32, 4.86], [3.12, 7.44, 8.88], [0.17, 9.97, 9.18], [5.13, 3.64, 1.6]], "O": [[0.19, 3.6, 9.46], [6.37, 5.78, 0.9], [0.02, 1.08, 9.92], [7.13, 3.71, 6.07], [1.43, 10.53, 7.18], [4.54, 7.56, 4.72], [10.54, 6.93, 6.09], [5.17, 2.23, 5.5], [9.52, 1.52, 2.95], [3.64, 6.77, 0.3], [5.45, 5.54, 6.23], [2.86, 9.52, 3.64], [2.69, 1.46, 5.59], [6.82, 2.78, 0.44], [1.02, 6.6, 0.99], [6.3, 9.98, 8.18], [4.95, 8.21, 2.37], [5.13, 7.95, 7.16], [8.55, 9.71, 9.55], [6.99, 0.69, 9.95], [9.32, 10.12, 4.15], [7.7, 3.01, 8.94], [5.4, 5.55, 3.35], [1.28, 3.69, 3.29], [9.45, 7.22, 1.67], [2.68, 4.51, 1.16], [11.01, 6.48, 3.47], [7.87, 5.85, 4.93], [5.34, 6.41, 9.46], [1.13, 2.03, 7.56], [8.76, 5.36, 10.29], [4.08, 0.45, 10.45], [3.39, 3.53, 7.16], [4.86, 8.92, 10.43], [0.51, 8.76, 2.42], [0.89, 8.75, 5.04], [9.42, 3.71, 4.67], [8.83, 4.48, 1.93], [9.12, 4.71, 7.15], [8.47, 0.39, 7.7], [9.99, 0.95, 5.55], [1.97, 5.47, 9.09], [3.79, 4.0, 4.67], [10.15, 7.91, 10.02], [8.22, 7.21, 8.4], [5.13, 2.59, 9.51], [10.03, 9.4, 6.75], [0.92, 2.58, 0.89], [7.3, 0.51, 5.12], [7.42, 9.05, 5.97], [2.36, 9.48, 9.98], [0.68, 4.47, 6.94], [2.98, 6.52, 6.57], [2.46, 2.51, 9.81], [0.93, 8.02, 7.85], [3.51, 0.93, 7.98], [5.17, 10.79, 3.18], [2.97, 6.5, 2.83], [0.64, 11.06, 3.64], [3.41, 10.02, 1.27], [3.36, 2.31, 2.1], [6.79, 3.26, 3.46], [7.5, 7.72, 10.92], [5.04, 10.27, 5.93]], "Si": [[8.56, 8.07, 9.72], [4.47, 6.82, 6.14], [0.84, 2.39, 10.36], [2.55, 6.11, 1.26], [2.13, 0.87, 7.05], [3.65, 2.77, 5.75], [4.13, 9.68, 2.65], [6.01, 9.27, 6.76], [2.01, 3.17, 1.98], [3.69, 9.98, 10.76], [11.04, 7.25, 2.06], [7.54, 10.76, 8.85], [10.18, 0.46, 3.98], [3.81, 1.62, 9.4], [6.73, 2.29, 10.0], [1.24, 9.55, 3.66], [4.52, 6.9, 3.27], [0.19, 8.36, 6.45], [8.47, 4.56, 5.67]], "Ti": [[8.63, 3.16, 3.07], [1.85, 3.91, 8.16], [8.72, 10.58, 5.96], [5.6, 0.5, 4.82], [8.26, 5.89, 0.78], [5.77, 4.23, 4.83], [5.59, 7.22, 10.98]]}}, "density": {"method": "The volume that VASP's r²SCAN+rVV10 gave after the learned potential's quench.", "known_error": "It was 4% from the measured density (root mean square) in 45 oxide glasses and dense films.", "g_per_cm3": 3.68}, "thermal_conductivity": {"method": "Calculated by the harmonic theory of Allen and Feldman, in r²SCAN+rVV10 without spin, by our plane-wave PAW DFT code. That relaxed the cell's atoms again at its volume, to 0.003 eV/Å, and found its force constants by perturbation theory, at 500 eV and Γ. They were interpolated to 4×4×4 wavevectors, with the long-ranged forces of the Born charges. A mode's diffusivity sums its couplings to the others by the heat flux, and we gave that sum's delta function a Gaussian's standard deviation of 1.3 meV, which is four spacings of the lower half of the modes. The modes have Bose–Einstein statistics, and the structure is frozen at every temperature. Anharmonicity, the long free paths of sound waves, any electrons' heat and a film's interfaces are left out.", "known_error": "It usually reads low, and it failed its check on films. For about 55 bulk oxide glasses at room temperature, it gave a median 0.8 of the measured value, and 0.65 to 1.1 for eight in ten. About a quarter of those were measured as diffusivities, which we multiplied by our own heat capacities. For 19 oxide and nitride films the median was 0.8 too, but that range was 0.5 to 1.6, and it predicted the changes between one laboratory's films no better than assuming none. In–Zn and In–Ga–Zn oxides read 0.45 to 0.75, and no oxide of Hf or Zr could be checked. Other temperatures are nearly unchecked, and the cold values can be much lower still, as Si₃N₄'s was at 100 K.", "at_300_k_w_per_m_k": 0.663, "along_x_y_and_z_at_300_k_w_per_m_k": [0.661, 0.671, 0.656], "by_temperature_w_per_m_k": {"100 K": 0.334, "150 K": 0.459, "200 K": 0.548, "250 K": 0.613, "300 K": 0.663, "400 K": 0.73, "500 K": 0.771, "600 K": 0.798}}, "dielectric_response": {"method": "Perturbation theory in r²SCAN+rVV10 by our DFT code, on a shifted 2×2×2 mesh, with the ions' part from the harmonic modes at Γ. One soft mode can dominate that part in a cell.", "known_error": "These weren't themselves checked against measurements. In 356 oxide cells both constants were a median 2% above those of a method in VASP, whose static constant erred by about 25% against measured oxides. That one was 1.6 to 1.8 times too high for five of nine films with much La or Zr, and only 0.4 to 0.6 of the four highest measured constants, those of Nb₂O₅, SrTa₂O₆, LaLuO₃ and a bismuth borate.", "electronic_dielectric_constant": 3.16, "static_dielectric_constant": 10.6, "mean_born_charges_e": {"La": 4.0, "O": -1.97, "Si": 3.36, "Ti": 4.29}}, "run_times": ["r²SCAN+rVV10 relaxation, perturbation theory with a field and Allen–Feldman sums in our DFT code (98 atoms): 464 s on 16 vCPUs (AMD EPYC)."]}